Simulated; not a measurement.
{"formula": "SrCo2(PO4)2·2H2O", "space_group": "C2/m", "property": "effective masses", "method": {"name": "r²SCAN+U without spin–orbit coupling or phonons, as the bare bands' conductivity masses, averaged over each edge's carriers at 300 K", "program": "The DFT code and BoltzTraP2 26.3.1"}, "notes": ["A carrier's mass is the harmonic mean over directions.", "The distance to the next band is the least at one k-point, among the states within 0.1 eV of the edge.", "The moments are held in their order, which a real crystal may have lost at 300 K. Another order, even of nearly the same energy, can halve or double a heavy mass.", "Values are capped at 50 mₑ. A heavier mass is only rough, and the interpolation's noise can make it far too light.", "These masses can depend strongly on the U, and with the same U two codes differed by a quarter in one of our tests. Real carriers in such a crystal may hop as small polarons, which are left out.", "The remaining notes are on the crystal's structure and ground state.", "In our tests on oxides, the gap in r²SCAN with a U missed measured ones by 0.5 eV on average, and was about as often too wide as too narrow.", "r²SCAN+U can choose the wrong magnetic order, or give one to a crystal that really has none."], "caution": "Some of these results are doubtful; see the notes after them.", "values": {"electron_mass_mₑ": "over 50", "electron_masses_by_direction_mₑ": {"along c": 44, "along b": "over 50", "normal to the bc plane": "over 50"}, "electron_density_of_states_mass_mₑ": 34, "effective_density_of_conduction_states_at_300_K_per_cm3": 4.9e+21, "distance_to_the_next_conduction_band_of_its_spin_eV": 0.0, "hole_mass_mₑ": 4.7, "hole_masses_by_direction_mₑ": {"along b": 3.0, "along a": 3.3, "normal to the ab plane": "over 50"}, "hole_density_of_states_mass_mₑ": 6.1, "effective_density_of_valence_states_at_300_K_per_cm3": 3.8e+20, "distance_to_the_next_valence_band_of_its_spin_eV": 0.2}, "structure": {"cell": {"a": 8.932, "b": 6.115, "c": 7.429, "beta": 114.27}, "sites": [["Sr", "2a", 0, 0, 0], ["Co", "4f", 0.25, 0.25, 0.5], ["H", "4i", 0.071, 0, 0.6357], ["H", "4i", 0.25, 0, 0.7897], ["P", "4i", 0.4119, 0, 0.2197], ["O", "4i", 0.1803, 0, 0.6389], ["O", "4i", 0.294, 0, 1.0021], ["O", "4i", 0.2988, 0, 0.3354], ["O", "8j", 0.0196, 0.2915, 0.2708]], "relaxed_in": "r²SCAN+U (U = 2.3 eV on Co)", "starting_structure": "a calculated one from the Open Quantum Materials Database"}, "ground_state": {"method": "r²SCAN+U", "program": "dft", "energy_above_hull_meV_per_atom": 9, "magnetic_order": "antiferromagnetic"}, "notes_on_the_results": {"notes": ["Electrons: 43.8 mₑ along c, 650 along b and 2600 normal to the bc plane, with a harmonic mean of 120. Their density-of-states mass, with all bands and valleys, is 33.5 mₑ. At the edge's own wavevector, the next band of its spin lies 0.03 eV higher. Among the states within 0.1 eV of the edge, that vertical distance falls to zero.", "Holes: 2.99 mₑ along b, 3.34 along a and 310 normal to the ab plane, with a harmonic mean of 4.71. Their density-of-states mass, with all bands and valleys, is 6.15 mₑ. At the edge's own wavevector, the next band of its spin lies 0.34 eV lower. Among the states within 0.1 eV of the edge, that vertical distance falls to about 0.20 eV.", "The magnetic cell is twice as large as the crystal's primitive cell. That folds the bands, so the next band can be the same one, brought from another wavevector."], "on_the_method": {"known_error": "We have no test on magnets or on bands as narrow as its electrons' and holes', whose masses depend strongly on the functional and the U, and whose real carriers often hop as small polarons."}}, "run_times": {"this_property": ["r²SCAN+U single point with band energies, 6 runs (38 atoms, 120 k-points, spin-polarised): from 39 s (bands at 1 k-point) to 2.4 min (bands at 320 k-points) on 16 vCPUs (Intel Xeon), summing to 8.8 min.", "BoltzTraP2, band interpolation and Boltzmann transport (38 atoms, 12 bands, 409 irreducible k-points): 9 s on 4 vCPUs (Intel Xeon).", "Together these used 2.4 vCPU-hours."]}}